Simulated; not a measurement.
{"material": "amorphous SiO₂/largely crystalline HfO₂ with an oxide layer of 75% Lu and 25% V", "family": "dipole layers between amorphous silica and largely crystalline hafnia", "design": {"dopant": "Lu", "codopant": "V", "share": 25}, "added_cations_1e14_per_cm2": {"Lu": 5.44, "V": 1.81}, "method": "Learned potentials made this structure. NEP89 quenched the two films, and PET-MAD relaxed them, and then, with every mass set to 25 u, melted the middle of the stack at 5000 K, held it at 3200 K for 4.5 ps, cooled it to 1400 K in 9 ps and then to 100 K, and relaxed it. r²SCAN at 500 eV (PAW, Γ point, dipole correction) then relaxed it for up to 12 steps, towards 0.12 eV/Å. Atoms tagged 0 stayed where the potentials put them, and those tagged 2 moved as one body. The undoped stacks' and crystalline oxides' values were calculated beforehand in the DFT code, with the same PAW files. A threshold shift is the vacuum step of a blank, which is the same stack with a layer of HfO₂, less this stack's.", "check_against_measurements": "This method missed its check: for six elements, differences between mean shifts were 0.32 V off, where 0.25 was allowed and predicting no change gives 0.44. That supports a large change's direction, and not its size. The other quantities are unchecked. No measured shift was compared for Lu. No measured shift was compared for V.", "limits": "There is no silicon channel, gate metal or fixed charge, and the layer was put at the interface by hand. The potentials have no explicit long-range electrostatics. PET-MAD's energies favour large dipoles more than r²SCAN's do, so it probably exaggerates differences between layers. The slab's free faces can set its gap. The melt's height is fixed by an assumed volume for each oxide, which the added thickness mostly repeats.", "note": "This is one small glass. Its step scatters from glass to glass by 0.6 to 1.2 V, depending on the layer, so only the mean of many is a prediction. A state's shares are as the DFT code divides it among the atoms, and another division would give other shares.", "zero_of_the_shifts": "The blank only adds HfO₂ to HfO₂, which should shift nothing, yet its vacuum step lies 0.26 ± 0.05 V from that of the stack with no layer, for an unknown cause. So the zero of these shifts is unsure by about that much, and those from the blank were mostly more negative than the measured ones. This layer's mean shift is negative from the blank and positive from the stack with no layer, so the calculation doesn't show which way it moves a threshold.", "threshold_shift_of_all_cells_V": {"mean": -0.107, "standard_error": 0.081, "cells": 127, "mean_from_the_stack_with_no_layer": 0.166}, "r2SCAN": {"vacuum_step_hafnia_less_silica_eV": -0.433, "slab_gap_eV": 2.49, "highest_filled_state_shares": {"Si": 0.0, "O": 0.95, "Hf": 0.05, "Lu": 0.0, "V": 0.0}, "lowest_empty_state_shares": {"Si": 0.01, "O": 0.3, "Hf": 0.01, "Lu": 0.01, "V": 0.67}, "threshold_shift_V": -1.408, "largest_force_left_eV_per_angstrom": 0.118, "dopants": {"Lu": {"effective_coordination_number": 4.99, "oxygen_bond_angstrom": 2.198, "share_of_its_oxygens_on_Si": 0.38, "share_of_its_oxygens_on_Hf": 0.46}, "V": {"effective_coordination_number": 3.9, "oxygen_bond_angstrom": 1.72, "share_of_its_oxygens_on_Si": 0.12, "share_of_its_oxygens_on_Hf": 0.5}}, "Si_O_Si_bridges": 44, "oxygens_on_one_Si": 8, "O_O_bonds": 0}, "structure_from_the_learned_potentials": {"cell_angstrom": [10.5, 10.5, 29.0], "elements": "Si O O O O Si Si O O O Si O Si O O Si Si O Si Si O O O O O O O Si O O Si O O O O O O O Si O Si Si O O Si O Si O O O O Si O O O O Si O O O Si O O Si O O Si O O Si Si Si O O O O Hf O O Hf Hf O O O O O Hf O O O O O Hf O O O Hf O O O O O O Hf O O Hf Hf Hf O O O O O Hf O O Hf Hf Hf O O Hf O O Hf O O O O Hf Hf O O Hf O Hf O Hf Hf O Hf Hf O O O O O O Lu V O Lu O Lu O V O Lu O O O O Lu O Lu", "tags": "1111101001001000110101010100110100111100100110101001001000011110010110111121112112111211121211222122111121221212211111122222212121221122221222221111111111111111111111", "positions_angstrom": [[8.056, 1.495, 12.545], [5.736, 8.889, 9.818], [2.36, 6.162, 12.538], [6.754, 8.396, 12.224], [0.336, 10.228, 12.219], [1.683, 9.349, 5.775], [9.124, 6.988, 9.387], [3.358, 4.165, 8.371], [4.925, 0.256, 5.533], [8.321, 8.247, 10.039], [9.61, 0.079, 5.96], [5.833, 0.377, 8.0], [5.372, 3.287, 12.858], [0.012, 7.313, 8.652], [5.95, 8.423, 5.204], [5.747, 9.278, 8.27], [8.448, 2.694, 9.804], [4.612, 0.812, 15.973], [7.364, 8.308, 6.048], [3.075, 1.857, 11.259], [2.105, 6.207, 7.619], [0.124, 4.613, 12.256], [8.967, 1.576, 5.782], [9.858, 7.078, 13.089], [4.511, 8.769, 7.324], [3.59, 2.03, 9.754], [7.072, 8.589, 7.631], [4.584, 9.181, 5.73], [8.115, 1.552, 10.908], [5.127, 3.84, 14.344], [1.116, 0.447, 8.081], [4.117, 2.346, 12.412], [8.209, 4.13, 6.472], [3.106, 8.949, 5.052], [6.561, 6.426, 10.514], [5.526, 4.429, 11.747], [7.462, 3.955, 10.085], [9.975, 3.164, 10.077], [8.014, 2.541, 6.704], [8.266, 6.064, 8.372], [6.824, 8.024, 10.656], [0.682, 6.831, 7.247], [0.907, 7.991, 6.169], [1.863, 8.338, 11.062], [5.379, 8.083, 13.091], [1.533, 2.036, 8.065], [9.482, 5.82, 12.216], [8.243, 2.182, 8.276], [1.449, 4.846, 9.857], [2.145, 10.183, 7.087], [6.48, 2.259, 6.296], [1.464, 9.893, 11.113], [10.131, 0.107, 7.517], [10.202, 5.732, 6.591], [2.668, 0.686, 14.377], [7.892, 6.78, 5.878], [8.597, 5.654, 6.822], [3.987, 2.076, 7.106], [8.492, 9.428, 5.64], [9.47, 6.044, 10.627], [0.677, 3.887, 10.869], [3.407, 6.472, 9.981], [7.975, 5.134, 12.466], [5.31, 1.259, 6.737], [0.48, 10.253, 5.081], [1.647, 2.677, 11.483], [3.064, 2.584, 8.304], [1.137, 10.415, 9.603], [4.263, 7.902, 11.952], [2.675, 5.5, 8.938], [2.933, 7.148, 11.435], [6.911, 5.008, 11.17], [1.552, 0.109, 17.872], [6.246, 2.73, 18.889], [1.91, 9.173, 22.134], [0.148, 5.085, 20.246], [5.366, 10.105, 19.706], [7.41, 5.494, 15.964], [8.908, 9.173, 22.132], [9.229, 6.579, 16.242], [1.888, 6.365, 19.826], [3.66, 8.847, 23.947], [3.265, 7.347, 18.687], [7.49, 2.916, 16.463], [0.106, 0.222, 20.27], [1.906, 1.2, 21.932], [0.331, 3.803, 18.414], [1.543, 5.461, 17.995], [3.686, 5.365, 20.332], [5.409, 3.921, 22.133], [8.981, 2.909, 19.082], [8.91, 3.925, 22.136], [5.321, 6.346, 19.618], [8.5, 8.313, 15.514], [3.659, 1.154, 23.887], [0.158, 6.406, 23.897], [3.661, 10.286, 22.416], [1.556, 2.666, 19.395], [7.159, 6.405, 23.892], [1.91, 3.925, 22.131], [0.702, 7.048, 15.873], [7.227, 0.018, 20.341], [3.481, 9.983, 20.379], [2.44, 7.117, 16.861], [0.162, 3.595, 23.946], [5.683, 5.382, 17.893], [5.409, 7.7, 23.523], [0.158, 10.288, 22.417], [5.441, 6.103, 15.813], [7.158, 3.595, 23.948], [4.06, 1.326, 18.983], [0.158, 8.848, 23.946], [8.907, 1.201, 21.936], [0.326, 7.618, 19.737], [7.412, 4.158, 17.948], [8.51, 7.54, 18.086], [9.244, 5.214, 17.968], [8.858, 1.051, 19.76], [9.174, 6.534, 19.716], [8.908, 7.701, 23.523], [8.91, 6.452, 21.938], [3.66, 6.405, 23.895], [5.408, 2.449, 23.522], [5.407, 1.2, 21.936], [0.159, 1.155, 23.889], [2.003, 0.796, 19.679], [7.157, 8.846, 23.947], [5.575, 7.855, 16.49], [5.407, 6.448, 21.939], [7.208, 5.523, 20.08], [8.909, 2.45, 23.522], [1.908, 7.702, 23.526], [1.753, 3.338, 14.361], [5.88, 8.257, 19.293], [0.159, 5.04, 22.423], [5.41, 9.171, 22.13], [3.66, 5.038, 22.421], [7.16, 1.154, 23.893], [10.496, 0.638, 16.845], [7.16, 5.037, 22.421], [1.908, 6.452, 21.942], [1.909, 2.45, 23.518], [7.16, 10.288, 22.419], [3.659, 3.596, 23.946], [8.907, 0.134, 17.926], [6.761, 2.447, 13.007], [9.761, 5.026, 14.954], [3.33, 5.866, 15.669], [4.322, 3.105, 17.055], [9.38, 9.144, 13.695], [3.796, 10.111, 15.1], [2.753, 0.321, 11.584], [1.314, 5.42, 14.229], [10.429, 0.111, 14.946], [7.221, 8.966, 17.222], [6.052, 0.194, 17.907], [5.185, 1.891, 17.863], [7.974, 0.039, 13.117], [0.739, 1.561, 13.55], [2.958, 8.929, 15.957], [0.218, 2.569, 16.824], [9.237, 2.356, 13.296], [4.936, 9.4, 13.96], [3.536, 2.657, 15.169], [5.628, 6.767, 13.938], [8.087, 3.789, 14.67]]}, "structure_after_r2SCAN": {"cell_angstrom": [10.5, 10.5, 29.0], "elements": "Si O O O O Si Si O O O Si O Si O O Si Si O Si Si O O O O O O O Si O O Si O O O O O O O Si O Si Si O O Si O Si O O O O Si O O O O Si O O O Si O O Si O O Si O O Si Si Si O O O O Hf O O Hf Hf O O O O O Hf O O O O O Hf O O O Hf O O O O O O Hf O O Hf Hf Hf O O O O O Hf O O Hf Hf Hf O O Hf O O Hf O O O O Hf Hf O O Hf O Hf O Hf Hf O Hf Hf O O O O O O Lu V O Lu O Lu O V O Lu O O O O Lu O Lu", "tags": "1111101001001000110101010100110100111100100110101001001000011110010110111121112112111211121211222122111121221212211111122222212121221122221222221111111111111111111111", "positions_angstrom": [[8.042, 1.363, 12.457], [5.742, 8.858, 9.814], [2.33, 6.079, 12.501], [6.736, 8.247, 12.233], [0.286, 10.128, 12.168], [1.683, 9.349, 5.775], [9.133, 6.96, 9.399], [3.358, 4.165, 8.371], [4.925, 0.256, 5.533], [8.31, 8.196, 10.064], [9.61, 0.079, 5.96], [5.833, 0.377, 8.0], [5.362, 3.175, 12.821], [0.012, 7.313, 8.652], [5.95, 8.423, 5.204], [5.747, 9.278, 8.27], [8.445, 2.652, 9.799], [4.513, 0.569, 16.02], [7.364, 8.308, 6.048], [3.058, 1.778, 11.229], [2.105, 6.207, 7.619], [0.111, 4.514, 12.222], [8.967, 1.576, 5.782], [9.856, 6.945, 13.096], [4.511, 8.769, 7.324], [3.597, 1.988, 9.734], [7.072, 8.589, 7.631], [4.584, 9.181, 5.73], [8.12, 1.451, 10.829], [5.145, 3.664, 14.335], [1.116, 0.447, 8.081], [4.11, 2.23, 12.388], [8.209, 4.13, 6.472], [3.106, 8.949, 5.052], [6.523, 6.355, 10.475], [5.492, 4.35, 11.74], [7.441, 3.892, 10.079], [9.971, 3.124, 10.044], [8.014, 2.541, 6.704], [8.266, 6.064, 8.372], [6.802, 7.95, 10.649], [0.682, 6.831, 7.247], [0.907, 7.991, 6.169], [1.83, 8.266, 11.02], [5.352, 7.932, 13.084], [1.533, 2.036, 8.065], [9.468, 5.715, 12.195], [8.243, 2.182, 8.276], [1.445, 4.812, 9.838], [2.145, 10.183, 7.087], [6.48, 2.259, 6.296], [1.432, 9.819, 11.08], [10.131, 0.107, 7.517], [10.202, 5.732, 6.591], [2.643, 0.471, 14.322], [7.892, 6.78, 5.878], [8.597, 5.654, 6.822], [3.987, 2.076, 7.106], [8.492, 9.428, 5.64], [9.482, 5.992, 10.614], [0.684, 3.822, 10.834], [3.415, 6.449, 9.981], [7.954, 5.057, 12.424], [5.31, 1.259, 6.737], [0.48, 10.253, 5.081], [1.647, 2.611, 11.43], [3.064, 2.584, 8.304], [1.126, 10.374, 9.579], [4.215, 7.866, 11.955], [2.675, 5.5, 8.938], [2.901, 7.094, 11.43], [6.869, 4.943, 11.151], [1.449, -0.296, 17.792], [6.209, 2.325, 18.773], [1.821, 8.706, 22.041], [0.069, 4.657, 20.145], [5.272, 9.678, 19.662], [7.373, 5.274, 15.824], [8.82, 8.706, 22.04], [9.168, 6.318, 16.196], [1.826, 5.945, 19.743], [3.572, 8.38, 23.854], [3.194, 6.983, 18.651], [7.533, 2.639, 16.331], [-0.01, -0.209, 20.174], [1.817, 0.733, 21.84], [0.265, 3.431, 18.31], [1.49, 5.089, 17.894], [3.61, 4.931, 20.231], [5.32, 3.454, 22.04], [8.925, 2.525, 18.979], [8.821, 3.458, 22.043], [5.252, 5.919, 19.537], [8.464, 8.089, 15.492], [3.57, 0.687, 23.794], [0.069, 5.939, 23.805], [3.572, 9.819, 22.323], [1.423, 2.242, 19.309], [7.071, 5.938, 23.799], [1.822, 3.458, 22.038], [0.654, 6.793, 15.878], [7.167, -0.434, 20.243], [3.372, 9.558, 20.28], [2.396, 6.821, 16.829], [0.073, 3.128, 23.853], [5.648, 5.02, 17.776], [5.32, 7.233, 23.43], [0.07, 9.821, 22.324], [5.399, 5.836, 15.732], [7.069, 3.128, 23.855], [3.943, 1.028, 19.044], [0.07, 8.381, 23.853], [8.818, 0.734, 21.843], [0.25, 7.188, 19.68], [7.363, 3.773, 17.88], [8.439, 7.191, 18.042], [9.183, 4.867, 17.866], [8.759, 0.667, 19.689], [9.102, 6.123, 19.65], [8.82, 7.234, 23.431], [8.822, 5.985, 21.846], [3.572, 5.938, 23.802], [5.32, 1.982, 23.429], [5.318, 0.733, 21.844], [0.07, 0.688, 23.796], [1.883, 0.38, 19.619], [7.069, 8.379, 23.854], [5.496, 7.565, 16.454], [5.318, 5.981, 21.846], [7.13, 5.075, 19.992], [8.821, 1.982, 23.429], [1.82, 7.235, 23.434], [1.77, 3.153, 14.286], [5.807, 7.833, 19.247], [0.071, 4.573, 22.331], [5.322, 8.704, 22.038], [3.571, 4.571, 22.329], [7.071, 0.686, 23.801], [10.406, 0.288, 16.783], [7.071, 4.57, 22.328], [1.819, 5.985, 21.849], [1.821, 1.982, 23.426], [7.072, 9.82, 22.327], [3.57, 3.128, 23.854], [8.796, -0.205, 17.842], [6.758, 2.342, 12.901], [9.752, 4.805, 14.873], [3.276, 5.593, 15.609], [4.181, 2.797, 17.077], [9.274, 8.973, 13.659], [3.739, 9.878, 15.088], [2.72, 0.245, 11.547], [1.311, 5.238, 14.196], [10.379, -0.134, 14.869], [7.17, 8.658, 17.214], [5.885, -0.182, 17.884], [5.01, 1.525, 17.856], [7.91, -0.086, 13.032], [0.705, 1.374, 13.564], [2.911, 8.655, 15.882], [0.204, 2.2, 16.702], [9.237, 2.195, 13.202], [4.959, 9.234, 14.0], [3.525, 2.443, 15.124], [5.556, 6.571, 13.866], [8.055, 3.599, 14.583]]}, "run_times": ["melt and quench of 2 cells with the learned potential PET-MAD, 64 runs (166 atoms): 2,154 to 5,784 s each on 4 vCPUs (AMD EPYC, Intel Xeon).", "r²SCAN relaxation, 128 runs (166 atoms): 105 to 1,331 s each on 16 vCPUs (AMD EPYC, Intel Xeon).", "HSE06 single point, 4 runs (166 atoms): 448 to 877 s each on 16 vCPUs (AMD EPYC, Intel Xeon)."]}